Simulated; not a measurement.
{"what": "The passage of one Ni atom through monolayer h-BN with a six-atom hole (one ring).", "series": ["Metals through monolayer h-BN with a six-atom hole (one ring) (the metal changes)", "Ni through openings in monolayer h-BN (the opening changes)", "Ni through sheets with a six-atom hole (one ring) (the sheet changes)"], "method": "Plane-wave PAW DFT in our DFT code, with a smooth cutoff about 510 eV, Gaussian smearing of 0.01 eV, a dipole correction and a search for lower electronic states at each minimum and top. Structures, and every value that names no other method, are from r²SCAN+rVV10 on Γ alone, at its own lattice constant. The values of HSE06+rVV10, rev-vdW-DF2, RPBE are single points at those structures, and not their own minima or saddles. HSE06's rVV10 has our DFT code's own fitted damping. RPBE has no dispersion. VASP 6.6.1 repeated r²SCAN+rVV10's single points with its own PAW datasets, at 600 eV. The periodic cell is neutral, with one guest, and the sheet free-standing, with no substrate, metal film or field. Energies are static, with no zero-point or thermal terms, and with collinear spin and no spin–orbit coupling.", "search": "The learned potential PET-MAD-S 1.6 proposed the structures: it dropped the atom on up to ten spots of each face (or of one, where they're alike) and put it at 16 random places in the sheet, all within 3.5 Å of the defect's middle. The minima and tops given here were then relaxed in r²SCAN+rVV10, with every atom free and the cell fixed, the tops by a climbing elastic band. The atom was also dropped into the widest channel in r²SCAN+rVV10 itself. The path is the lowest over all those hops, which may be joined through copies by symmetry. Hops that looked far lower than the highest weren't climbed. No path was tried on which the atom stays behind in place of one of the sheet's, so a lower route may exist.", "lab_check": "The barriers are unchecked, as we found no measured one for a metal's passage through a known opening. Against related measurements, mostly on supported sheets or bulk crystals, r²SCAN+rVV10 missed two of our marks. Taking a top under the free atom's energy plus 0.3 eV as passable, it gave 4 of 5 reported outcomes (3 of them inferred with DFT's help), but not the only one that was blocked, Au at bilayer silica. For K on graphene it gave a binding 46% (0.46 eV) stronger, and a height just over 7% lower, than those on graphite, against marks of 25% and 7%. It met our marks on 6 bond lengths in graphene's holes (1.2% off on average; 4 are EXAFS fits of N-doped carbon powders) and on adatoms' sites and magnetism (5 of 6 right, but not Co's site).", "known_errors": "The search can miss a lower path or minimum. A second one, with other random starts and twice the effort, moved 5 of 58 random cases' barriers by over 0.1 eV: one down by 0.4 eV (53%), and four up by 8 to 14%. Another learned potential led DFT to a barrier over 0.1 eV lower in 2 of 27 (by 4 to 5%), and to such a deeper minimum in 1 of 28 (by 7% of its binding). Cells about twice as large moved 10 barriers by 0.05 eV on average (1.5% of their mean, but 45% of the smallest), and their binding energies by up to 7%, though the cases that depend most on the k-mesh weren't among them. In 4 cases VASP, on the same structures, differed by up to 0.02 eV in the barrier (at most 8%) and up to 0.13 eV in the binding energy (29% of that one).", "definitions": "A minimum counts if the guest has pulled none of the sheet's atoms from its place and lies within 4.3 Å of the defect's axis, or else only where no other was found. A landing is the lowest such one that an atom dropped from that side relaxed into, which can lie within the sheet, or at which the proposed paths stopped at over 0.5 Å from the middle on that side, if the way from there has the same top. A barrier is the path's top over that landing, so it leaves out the energy to get away again afterwards. The binding energy is the free atom's and the empty sheet's, less that of the deepest minimum that counts, which needn't lie on the path. A height is over the sheet's middle plane, as that lies about the atom. The solid metal is fcc Ni.", "empty_sheet": {"cell": "B33N33", "unstrained_lattice_constant_A": 2.499, "faces_are_alike": true, "widest_straight_channel_radius_to_the_nuclei_A": 2.84, "buckling_A": 0.01, "cell_moment_muB": {"r²SCAN+rVV10": 0.0, "HSE06+rVV10": 0.0, "rev-vdW-DF2": 0.0, "RPBE": 0.0, "r²SCAN+rVV10 in VASP": 0.0}, "highest_filled_and_lowest_empty_level_from_the_upper_vacuum_eV": {"r²SCAN+rVV10": [-5.41, -2.42], "HSE06+rVV10": [-6.14, -2.23]}, "about": "This is the lowest form that was found from starts near the plain cut. One whose atoms have hopped to other sites could be lower.", "largest_move_as_the_opening_relaxed_A": 0.33}, "free_atom_moment_muB": {"r²SCAN+rVV10": 2.0, "HSE06+rVV10": 2.0, "rev-vdW-DF2": 2.0, "RPBE": 2.0, "r²SCAN+rVV10 in VASP": 2.0}, "outcome": "From above the atom relaxes as far as it does from below, so no barrier was found on the way in. What holds it back is the depth of its minimum. In r²SCAN+rVV10 the opening holds the atom 4.4 eV more tightly than the perfect sheet does, so getting away costs more than passing.", "energies": {"barrier_from_above_eV": {"r²SCAN+rVV10": 0.0}, "binding_energy_eV": {"r²SCAN+rVV10": 5.04, "HSE06+rVV10": 4.56, "rev-vdW-DF2": 5.33, "RPBE": 4.75, "r²SCAN+rVV10 in VASP": 5.02}, "deepest_minimum_over_the_solid_metal_eV": {"r²SCAN+rVV10": -0.19}, "deepest_minimum_over_an_adatom_on_the_perfect_sheet_eV": {"r²SCAN+rVV10": -4.38, "HSE06+rVV10": -4.33, "rev-vdW-DF2": -4.22, "RPBE": -4.32}}, "agreement": {"binding_energy": "The 4 functionals span 0.77 eV (15% of r²SCAN+rVV10's value), and agree on the sign."}, "landing_from_above": {"height_A": 0.01, "nearest_neighbours_A": {"B": [1.88], "N": [1.99]}, "guest_hirshfeld_moment_muB": 0.08, "guest_bader_charge_e": 0.3, "largest_move_of_a_sheet_atom_A": 0.28, "cell_moment_muB": {"r²SCAN+rVV10": 0.0, "HSE06+rVV10": 0.0, "rev-vdW-DF2": 0.0, "RPBE": 0.0, "r²SCAN+rVV10 in VASP": 0.0}, "highest_filled_and_lowest_empty_level_from_the_upper_vacuum_eV": {"r²SCAN+rVV10": [-4.31, -3.03], "HSE06+rVV10": [-5.32, -2.83]}}, "structures": {"about": "Cartesian positions in Å, from r²SCAN+rVV10, of the guest and of 24 of the sheet's atoms about its way.", "cell": [[14.996, 0.0, 0.0], [-7.498, 12.987, 0.0], [0.0, 0.0, 14.0]], "empty": ["B -1.15 3.59 0.00", "N 0.00 2.84 0.00", "N -1.25 5.06 0.00", "B 2.54 -2.80 0.00", "N 2.46 -1.42 0.00", "B 2.79 1.61 0.00", "N 3.77 0.70 0.00", "B 1.15 3.59 0.00", "N 2.49 2.91 0.01", "N 1.25 5.06 0.00", "B 3.69 -0.80 0.00", "N 5.00 -1.45 0.00", "B 5.03 1.44 0.00", "B 3.77 3.64 0.01", "N -3.77 0.70 0.00", "B -2.54 -2.80 0.00", "N -1.28 -3.61 0.00", "B -3.69 -0.80 0.00", "N -2.46 -1.42 0.00", "B -2.79 1.61 0.00", "B -3.77 3.64 -0.01", "N -2.49 2.91 -0.01", "B 0.00 -3.22 0.00", "N 1.28 -3.61 0.00"], "landing_from_above": ["Ni 0.74 0.89 0.02", "B -1.11 3.53 0.02", "N 0.09 2.77 0.02", "N -1.21 5.00 0.02", "B 2.51 -2.76 0.02", "N 2.42 -1.37 0.02", "B 2.52 1.51 0.00", "N 3.73 0.75 -0.01", "B 1.27 3.59 0.01", "N 2.55 2.93 -0.01", "N 1.27 5.05 0.01", "B 3.67 -0.71 0.00", "N 4.97 -1.43 0.00", "B 4.99 1.46 -0.02", "B 3.78 3.64 -0.01", "N -3.79 0.68 -0.02", "B -2.54 -2.79 0.00", "N -1.28 -3.60 0.00", "B -3.71 -0.80 -0.02", "N -2.46 -1.41 -0.01", "B -2.81 1.58 -0.01", "B -3.75 3.62 0.01", "N -2.45 2.87 0.02", "B 0.00 -3.22 0.02", "N 1.28 -3.60 0.03"]}, "run_times": ["relaxation with r²SCAN+rVV10 in our DFT code (2 atoms): 4 s on 8 vCPUs (AMD EPYC).", "starting structures, relaxed by the learned potential PET-MAD-S 1.6 (66 atoms): 75 s on 4 vCPUs (AMD EPYC).", "r²SCAN+rVV10 relaxations in our DFT code, with searches for lower electronic states, 22 runs (66 to 67 atoms): 25 to 494 s each on 16 vCPUs (AMD EPYC).", "a search for resting places and paths, by the learned potential PET-MAD-S 1.6 (67 atoms): 181 s on 8 vCPUs (AMD EPYC).", "single points in our DFT code, with searches for lower electronic states, by r²SCAN+rVV10, rev-vdW-DF2, RPBE, 3 runs (1 to 67 atoms): 45 to 251 s each on 16 vCPUs (AMD EPYC).", "HSE06+rVV10 single point in our DFT code, started from r²SCAN+rVV10's, with searches for lower electronic states, 3 runs (1 to 67 atoms): 21 to 34 s each on one H200.", "r²SCAN+rVV10 relaxation of the solid metal in our DFT code (1 atoms): 9 s on 8 vCPUs (AMD EPYC)."]}